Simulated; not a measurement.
{"formula": "YZr4N4", "space_group": "I4/m", "property": "relaxed structure and formation energy", "method": {"name": "r²SCAN", "program": "dft", "known_error": "On compounds other than oxides and halides in our tests, it missed measured formation enthalpies by 0.06 eV per atom and volumes by 1.6% on average. Its competing phases and elements may have used any of our builds. Put on one zero, their energies agreed within 0.13 meV per atom in nine of ten, but about one magnetic run in fifty ended in another state."}, "notes": ["A learned potential took the relaxation's first steps, and DFT finished it. No distortion of lower symmetry was looked for, except any that an order of spins or orbitals brings, so the crystal may be unstable against one.", "The hull is built from a list of measured and predicted phases of these elements, in the same method. Most of those were relaxed by a learned potential and then loosely by DFT, which in a few left the potential's cell as it was.", "In our tests the cohesive energies of 22 transition metals missed by 0.4 eV per atom on average, and a compound carries its elements' errors in proportion.", "The states at the Fermi level are averaged over about 0.1 eV.", "The formation energy is relative to hcp Y (ferromagnetic in r²SCAN, unlike the real metal; the moments lower that metal by about 40 meV per Y atom), ω-Zr (lower in r²SCAN than its usual form) and N₂ molecules.", "Our list of phases has no other structure of this formula, so none was compared."], "structure": {"cell": {"a": 7.426, "c": 4.574}, "sites": [["Y", "2a", 0, 0, 0], ["Zr", "8h", 0.1847, 0.3888, 0], ["N", "8h", 0.1014, 0.6922, 0]], "relaxed_in": "r²SCAN", "before_relaxation": {"source": "a calculated one from the Alexandria database", "space_group": "I4/m", "cell": {"a": 7.469, "c": 4.602}, "sites": [["Y", "2a", 0, 0, 0], ["Zr", "8h", 0.1845, 0.3886, 0], ["N", "8h", 0.1017, 0.6925, 0]]}}, "values": {"formation_energy_eV_per_atom": -1.735, "energy_above_hull_meV_per_atom": 37, "cohesive_energy_eV_per_atom": 6.85, "band_gap_eV": 0.0, "states_at_fermi_level_per_eV_per_atom": 0.33, "unenhanced_sommerfeld_coefficient_mJ_per_K2_per_mol_of_atoms": 0.78, "density_g_per_cm3": 6.71, "volume_Å3_per_atom": 14.01, "magnetic_order": "none", "dimensions_of_bonding": 3, "is_polar": false, "nearest_neighbours_Å": {"Zr–N": 2.21, "Y–N": 2.41}, "neighbours": {"Y": "4 N at 2.41 Å and 12 Zr (4 at 3.20 and 8 at 3.38 Å)", "Zr": "5 N at 2.21 to 2.34 Å, 3 Y (1 at 3.20 and 2 at 3.38 Å) and 9 Zr at 3.20 to 3.51 Å", "N": "5 Zr at 2.21 to 2.34 Å and 1 Y at 2.41 Å"}, "lowest_mixture_of_other_formulas": [{"formula": "YZrN2", "space_group": "R-3m", "share_of_atoms": 0.444, "formation_energy_eV_per_atom": -1.974, "structure_is_from": "Alexandria"}, {"formula": "Zr2N", "space_group": "P4_2/mnm", "share_of_atoms": 0.333, "formation_energy_eV_per_atom": -1.38, "structure_is_from": "the Materials Project"}, {"formula": "ZrN", "space_group": "P6_3/mmc", "share_of_atoms": 0.222, "formation_energy_eV_per_atom": -1.953, "structure_is_from": "our own calculations"}], "energy_above_that_mixture_meV_per_atom": 37}, "notes_on_the_results": {"notes": ["Through its 4 N, Y shares edges with 4 Zr, and corners with 12 Zr. Through its 5 N, Zr shares edges with 1 Y and 7 Zr, and corners with 3 Y and 6 Zr (Zr–N–Zr 98 to 175°).", "The ZrN in the mixture lies 16 meV per atom below a measured form, which is in space group Fm-3m (COD 1538058).", "No lower state came from starting with parallel spins."]}, "run_times": {"relaxation_and_ground_state": ["The learned potential PET-MAD, first guess at the structure, which DFT may not use (9 atoms): 10 s on 4 vCPUs (Intel Xeon).", "r²SCAN single point, 4 runs (9 atoms): from 6 s (256 k-points, light settings) to 21 s (256 k-points, spin-polarised, light settings) on 4 vCPUs (Intel Xeon), summing to 57 s.", "r²SCAN single point (9 atoms, 256 k-points, spin-polarised, light settings): 14 s on 16 vCPUs (Intel Xeon).", "r²SCAN relaxation (9 atoms, 320 k-points, 6 steps): 11 s on 4 vCPUs (AMD EPYC).", "r²SCAN single point with band energies (9 atoms, 360 k-points, bands at 282 k-points): 41 s on 4 vCPUs (Intel Xeon Platinum 8375C).", "Together these used 12 vCPU-minutes."]}}